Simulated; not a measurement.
{"formula": "Pb3SnTe4", "space_group": "P4/mmm", "property": "core-level binding energy in X-ray photoemission", "of": {"line": "Sn 3d5/2"}, "method": {"name": "HSE06 without the valence electrons' spin–orbit coupling, with a core electron taken out of one atom in a supercell of 64 atoms, and the valence electrons relaxed (ΔSCF)", "program": "dft", "known_error": "In our tests without moments, this calculation in HSE06 put 15 measured lines of elements past Ti too low by 0.4 to 2.8 eV, so only differences between one element's crystals should be set against measurements."}, "notes": ["The hole leaves the supercell charged. The DFT code adds 0.06 eV for its periodic images, with the electrons' permittivity of 27.9 to 28.4 that it gives in r²SCAN.", "Counted from the valence band's top, an energy tells as much of that top as of the atom's charge, and a spectrum that is counted from the Fermi level would lie higher.", "If the valence band's top is mainly of the p states of Te, spin–orbit coupling would raise it, and the energy with it, by tenths of an eV.", "The energies are the calculation's own, with no measured line to set their scale. In the supercell, the DFT code's search for a lower state of the electrons was off. Satellites, vibrations and surfaces are left out.", "The remaining notes are on the crystal's structure and ground state.", "Without spin–orbit coupling, the gap in r²SCAN+rVV10 of a compound of Pb, Bi or Po can be far wider than the real one, as it is in PbTe and Bi₂Te₃.", "With spin–orbit coupling a gap in r²SCAN+rVV10 is usually too narrow, so it needn't be nearer the real one than the gap without."], "structure": {"cell": {"a": 4.563, "c": 12.904}, "sites": [["Pb", "1a", 0, 0, 0], ["Pb", "2h", 0.5, 0.5, 0.2508], ["Sn", "1b", 0, 0, 0.5], ["Te", "1c", 0.5, 0.5, 0], ["Te", "1d", 0.5, 0.5, 0.5], ["Te", "2g", 0, 0, 0.2534]], "relaxed_in": "r²SCAN+rVV10", "starting_structure": "a calculated one from the Materials Project"}, "values": {"binding_energy_from_the_valence_band_top_eV": 483.07, "counted_from": "the valence band's top"}, "ground_state": {"method": "r²SCAN+rVV10", "program": "dft", "energy_above_hull_meV_per_atom": 5, "magnetic_order": "none"}, "notes_on_the_results": {"notes": ["The same calculation in plain r²SCAN gives 485.54 eV. Part of that difference is the core's own, and alike in all of the element's crystals."]}, "run_times": {"this_property": ["HSE06 single point (8 atoms, 72 k-points): 23 s on 16 vCPUs (AMD EPYC).", "r²SCAN DFPT permittivity and Born charges with their ground state (8 atoms, 128 k-points, 1,024-point k-mesh for the density and further k-points of its own for the field's response): 58 s on 16 vCPUs (AMD EPYC).", "pydefect, image-charge correction: 2 s on 4 vCPUs (AMD EPYC).", "HSE06 ΔSCF core-level binding energy from a ground state and a spin-polarised core-hole run (64 atoms, 9 k-points): 68 min on 32 vCPUs (Intel Xeon).", "r²SCAN+rVV10 single point (8 atoms, 72 k-points): 8 s on 4 vCPUs (AMD EPYC).", "r²SCAN single point (8 atoms, 72 k-points): 7 s on 4 vCPUs (AMD EPYC).", "r²SCAN ΔSCF core-level binding energy from a ground state and a spin-polarised core-hole run (64 atoms, 9 k-points): 2.4 min on 16 vCPUs (AMD EPYC).", "Together these used 37 vCPU-hours."]}}